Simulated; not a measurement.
{"formula": "K3MnCl7", "space_group": "P4/mbm", "property": "relaxed structure and formation energy", "method": {"name": "r²SCAN+U+rVV10 (U = 1.7 eV on Mn)", "program": "dft", "known_error": "On oxides and halides with a U in our tests, it missed measured formation enthalpies by 0.03 eV per atom and volumes by 2% on average. Its competing phases and elements may have used any of our builds. Put on one zero, their energies agreed within 0.13 meV per atom in nine of ten, but about one magnetic run in fifty ended in another state."}, "notes": ["A learned potential took the relaxation's first steps, and DFT finished it. No distortion of lower symmetry was looked for, except any that an order of spins or orbitals brings, so the crystal may be unstable against one.", "The hull is built from a list of measured and predicted phases of these elements, in the same method. Most of those were relaxed by a learned potential and then loosely by DFT, which in a few left the potential's cell as it was.", "The energies of the metals with a U, and of O₂, F₂ and Cl₂, each have a shift that is fitted to measured formation enthalpies.", "A label such as K1 counts that element's sites, in the structure's order.", "The formation energy is relative to bcc K, Mn's fitted energy and Cl₂'s fitted energy.", "Our list of phases has no other structure of this formula, so none was compared.", "Its gap is called direct or indirect in the zone of the magnetic cell, which is twice as large as the crystal's primitive cell and folds its bands.", "In our tests on five chlorides and bromides, the gap in r²SCAN with a U was up to 1.5 eV too narrow.", "r²SCAN+U+rVV10 can choose the wrong magnetic order, or give one to a crystal that really has none."], "structure": {"cell": {"a": 9.383, "c": 6.621}, "sites": [["K", "2a", 0, 0, 0], ["K", "4h", 0.1744, 0.6744, 0.5], ["Mn", "2d", 0, 0.5, 0], ["Cl", "2b", 0, 0, 0.5], ["Cl", "4g", 0.1713, 0.6713, 0], ["Cl", "8k", 0.3804, 0.8804, 0.2473]], "relaxed_in": "r²SCAN+U+rVV10 (U = 1.7 eV on Mn)", "before_relaxation": {"source": "a calculated one from the Alexandria database", "space_group": "P4/mbm", "cell": {"a": 9.658, "c": 6.744}, "sites": [["K", "2a", 0, 0, 0], ["K", "4h", 0.1742, 0.6742, 0.5], ["Mn", "2d", 0, 0.5, 0], ["Cl", "2b", 0, 0, 0.5], ["Cl", "4g", 0.1673, 0.6673, 0], ["Cl", "8k", 0.383, 0.883, 0.2417]]}}, "values": {"formation_energy_eV_per_atom": -1.689, "energy_above_hull_meV_per_atom": 57, "band_gap_eV": 1.19, "gap_is_direct": true, "least_direct_gap_eV": 1.19, "density_g_per_cm3": 2.39, "volume_Å3_per_atom": 26.5, "magnetic_order": "antiferromagnetic", "kind_of_order_is_decided_in_this_method": true, "net_moment_μB_per_formula_unit": 0.0, "dimensions_of_bonding": 3, "is_polar": false, "nearest_neighbours_Å": {"Mn–Cl": 2.27, "K–Cl": 3.21}, "neighbours": {"K1": "6 Cl (2 at 3.31 and 4 at 3.48 Å) [KCl₆ octahedron; 8 more Cl at 4.08 Å]", "K2": "10 Cl at 3.21 to 3.47 Å", "Mn": "6 Cl (2 at 2.27 and 4 at 2.28 Å) [MnCl₆ octahedron]", "Cl1": "6 K (2 at 3.31 and 4 at 3.47 Å)", "Cl2": "1 Mn at 2.27 Å and 4 K (2 at 3.31 and 2 at 3.48 Å)", "Cl3": "1 Mn at 2.28 Å and 3 K (1 at 3.21 and 2 at 3.27 Å)"}, "lowest_mixture_of_other_formulas": [{"formula": "K2MnCl6", "space_group": "Fm-3m", "share_of_atoms": 0.818, "formation_energy_eV_per_atom": -1.639, "structure_is_from": "the Materials Project"}, {"formula": "KCl", "space_group": "Fm-3m", "share_of_atoms": 0.182, "formation_energy_eV_per_atom": -2.232, "structure_is_from": "the Materials Project"}], "energy_above_that_mixture_meV_per_atom": 57}, "notes_on_the_results": {"notes": ["The relaxed crystal is itself among the listed phases, one from Alexandria.", "Occupations of the d shells' natural orbitals, out of 1 for each spin, with U = 1.7 eV on Mn: Mn, majority 1.00 × 3, 0.65, 0.63 and minority 0.33, 0.31, 0.10, 0.09 × 2."]}, "run_times": {"relaxation_and_ground_state": ["The learned potential PET-OMat, first guess at the structure, which DFT may not use (22 atoms): 12 s on 4 vCPUs (AMD EPYC).", "r²SCAN+U+rVV10 single point, 3 runs (22 atoms, 16 k-points, spin-polarised): from 27 s to 35 s (light settings) on 4 vCPUs (Intel Xeon), summing to 93 s.", "r²SCAN+U+rVV10 single point, 6 runs (spin-polarised): from 9 s (44 atoms, 8 k-points, light settings) to 14 s (22 atoms, 72 k-points) on 16 vCPUs (AMD EPYC), summing to 69 s.", "r²SCAN+U+rVV10 relaxation, 2 runs (22 atoms, spin-polarised): 11 s (45 k-points, 2 steps) and 16 s (16 k-points, 6 steps) on 16 vCPUs (AMD EPYC).", "r²SCAN+U+rVV10 single point with band energies, 3 runs (44 atoms, 36 k-points, spin-polarised): from 15 s (bands at 5 k-points) to 23 s (bands at 16 k-points) on 16 vCPUs (AMD EPYC), summing to 57 s.", "Together these used 48 vCPU-minutes."]}}